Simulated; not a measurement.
{"formula": "MgS", "space_group": "F-43m", "property": "spin–orbit splittings at the band edges", "method": {"name": "r²SCAN with spin–orbit coupling", "program": "dft", "known_error": "In our tests on 11 semiconductors with no atom heavier than tellurium, r²SCAN's split-off energies were typically 5% under the measured ones (in Carrier and Wei, arXiv:cond-mat/0403409), while its gaps are usually too narrow, and its spin splittings have had only one test against measurement (Sakano et al., arXiv:1205.3005)."}, "notes": ["The bands, and so the gap, were made self-consistent with spin–orbit coupling, with no atom moved.", "The remaining notes are on the crystal's structure and ground state.", "The gap in r²SCAN is typically 20 to 30% too narrow, by our tests."], "values": {"r²SCAN_gap_without_the_coupling_eV": 4.14, "r²SCAN_gap_with_the_coupling_eV": 4.11, "valence_top_at": "Γ", "conduction_bottom_at": "Γ", "valence_split_off_energy_eV": 0.082, "valence_spin_splitting_meV": 0, "conduction_spin_splitting_meV": 0, "conduction_spin_splitting_coefficient_α_eV_Å": "under 0.05"}, "structure": {"cell": {"a": 5.663}, "sites": [["Mg", "4a", 0, 0, 0], ["S", "4c", 0.25, 0.25, 0.25]], "relaxed_in": "r²SCAN", "starting_structure": "a calculated one from the Open Quantum Materials Database"}, "ground_state": {"method": "r²SCAN", "program": "dft", "energy_above_hull_meV_per_atom": 31, "magnetic_order": "none"}, "notes_on_the_results": {"notes": ["Without the coupling, the valence edge at Γ is a threefold level. With it, the edge there is fourfold, counting spins, and a twofold level lies 82 meV lower, which is the split-off energy.", "Without the coupling, the conduction edge isn't a threefold level that lies clear of the other bands, so it gets no split-off energy.", "Spins at the valence edge: the band's two branches lie within 1 meV of each other. At Γ the level is fourfold, or nearly, so no one Rashba coefficient describes it.", "Spins at the conduction edge: the band's two branches lie within 1 meV of each other. Near Γ they have no splitting that is linear in k, or one with a coefficient under 0.05 eV Å.", "The remaining notes are on the crystal's structure and ground state.", "The crystal lies 31 meV per atom above another structure of this formula, a measured one (COD 9008672) in space group Fm-3m."]}, "run_times": {"this_property": ["r²SCAN+SOC single point with band energies (2 atoms, 6×6×6 k-mesh, with a search for the band edges): 10 s on 4 vCPUs (Intel Xeon)."]}}